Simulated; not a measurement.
{"formula": "Ba2RhO5", "space_group": "Pnma", "property": "orbital make-up of the electronic states", "method": {"name": "r²SCAN, with Löwdin's projections of the states", "program": "our DFT code", "known_error": "In our tests on 61 crystals, our DFT code and VASP agreed within 0.05 eV on a centre and 1 point on a share nine times in ten, but another choice of orbitals often changes a share by 10 to 60% of itself, and typically moves a centre by 0.1 eV, or by 0.3 for an early metal's d and 0.7 for a metal's p."}, "notes": ["Our DFT code projects the states on free atoms' orbitals, made orthogonal by Löwdin's method, and our own script averages over energy, so counts and shares are approximate.", "A shell's centre is the mean energy of the middle 80% of its filled states, over all its element's atoms, and its marks are the means around their 10% and 90% points. Its count includes its share of the bonds, so a formally empty shell has one too.", "What a shell has below the lowest energy that is counted, as in the 2s bands of N, O and F, is left out, so its count can be short.", "Energies are from the valence-band top, and states are counted down to −12 eV, or −17 for Ba 5p. A shell may have gaps between its marks, so its centre is a mean and needn't be a level. Weight in a distant band can pull a mark far out, and the centre too.", "The shares of the highest filled and the lowest empty state are means over any states that are degenerate with them. Those within 0.3 eV can differ, since a flatter band nearby can outweigh that state.", "The rest of the states lies in shells that aren't named, such as most elements' outer s, or in no orbital, as between the atoms. Most metals' empty p shells aren't projected on, so their neighbours' counts and shares take in part of that weight.", "The empty d shell of Ba is projected on for the shares, and not for the counts.", "The d shell of Ba is wide enough to take in part of the neighbours' states, so its weight in the filled states can be too high.", "These states are calculated without spin–orbit coupling, which would split Ba 5p.", "The remaining notes are on the crystal's structure and ground state.", "r²SCAN can choose the wrong magnetic order, or give one to a crystal that really has none."], "caution": "The crystal's structure or ground state is in some doubt; see the notes after the results.", "values": {"filled_shells": {"Ba 5p": {"electrons_per_atom": 5.9, "centre_eV": -10.65, "lower_mark_eV": -11.0, "upper_mark_eV": -9.5}, "Rh 4d": {"electrons_per_atom": 6.5, "centre_eV": -4.69, "lower_mark_eV": -6.0, "upper_mark_eV": -0.9}, "O 2p": {"electrons_per_atom": 5.0, "centre_eV": -2.06, "lower_mark_eV": -5.2, "upper_mark_eV": -0.4}}, "shares_within_0.3_eV_of_the_valence_band_top_percent": {"O 2p": 79, "Rh 4d": 15, "Ba 5d": 3, "the rest": 3}, "shares_within_0.3_eV_of_the_conduction_band_bottom_percent": {"O 2p": 50, "Rh 4d": 42, "Ba 5d": 5, "the rest": 3}, "shares_of_the_highest_filled_state_percent": {"O 2p": 87, "Rh 4d": 9, "Ba 5d": 2, "the rest": 3}, "shares_of_the_lowest_empty_state_percent": {"O 2p": 48, "Rh 4d": 44, "Ba 5d": 6, "the rest": 3}}, "structure": {"cell": {"a": 7.322, "b": 5.683, "c": 11.484}, "sites": [["Ba", "4c", 0.019, 0.25, 0.2082], ["Ba", "4c", 0.33, 0.25, 0.9214], ["Rh", "4c", 0.3259, 0.25, 0.566], ["O", "4a", 0, 0, 0], ["O", "4c", 0.2066, 0.25, 0.4143], ["O", "4c", 0.4741, 0.25, 0.6983], ["O", "8d", 0.1777, 0.0083, 0.6205]], "relaxed_in": "r²SCAN", "starting_structure": "a calculated one from the Alexandria database"}, "ground_state": {"method": "r²SCAN", "program": "our DFT code", "energy_above_hull_meV_per_atom": 13, "magnetic_order": "antiferromagnetic"}, "notes_on_the_results": {"notes": ["The highest energy at which Ba 5p holds most of the states is −10.30 eV, and the next band begins 3.95 eV above that.", "The remaining notes are on the crystal's structure and ground state.", "Without a U, the gap in r²SCAN of a compound with moments on an open d shell can be several times too narrow.", "The ground state leaves out spin–orbit coupling, which is strong on Rh, and can change or remove the moments, and with them the order and any gap."]}, "run_times": {"this_property": ["Our DFT code, r²SCAN single point with density of states, 2 runs (64 atoms, 36 k-points, 200-point k-mesh for the density of states, spin-polarised): 8.9 to 13 min each on 16 vCPUs (Intel Xeon).", "Of these, the runs added for the analysis of the shells (methods run: r²SCAN) used 3.6 vCPU-hours.", "Of these, the runs added for the analysis of the band edges (methods run: r²SCAN) used 2.4 vCPU-hours.", "A calculation may also rest on runs that weren't added for it."]}}